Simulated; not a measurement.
{"formula": "SrErCuTe3", "space_group": "Cmcm", "property": "electric field gradients and quadrupole couplings", "method": {"name": "r²SCAN+rVV10", "program": "our DFT code", "known_error": "In our tests on 74 crystals, 83 quadrupole couplings of various elements lay typically 10% from the measured ones, and within 25% four times in five, though small ones can be far off."}, "notes": ["The gradients are for atoms at rest. Vzz is the tensor's principal value of largest size. A coupling is the size of eQVzz/h, for the isotope's tabulated quadrupole moment Q (Stone, IAEA, INDC(NDS)-0833, 2021). A site's number counts its element's sites in the structure's order.", "Spin–orbit coupling is left out, which can move the gradients at and beside Te. In our tests it moved some heavy elements' by next to nothing, and Bi's in Bi₂Se₃ by over half.", "Any hyperfine field from the 4f moments of Er is left out.", "The remaining notes are on the crystal's structure and ground state.", "Er is calculated as trivalent, with its 4f electrons held in the core, so their moment and levels are left out. Its PAW file is pslibrary's, regenerated with an added f projector that was set by agreement with VASP.", "r²SCAN+rVV10 puts Cu's and Ag's filled d levels too high, so such a compound's gap is typically 0.6 to 1.1 eV too narrow, and can close.", "With spin–orbit coupling a gap in r²SCAN+rVV10 is usually too narrow, so it needn't be nearer the real one than the gap without.", "The ground state's values with spin–orbit coupling are our DFT code's without it, plus the changes that VASP finds in r²SCAN, since our DFT code can't add it with our PAW files that hold 4f electrons in the core."], "caution": "The crystal's structure or ground state is in some doubt; see the notes after the results.", "values": {"sites": {"Sr": {"Vzz_1e21_V_per_m2": -2.31, "asymmetry": 0.43, "isotope": "87Sr", "quadrupole_coupling_size_MHz": 17.0, "highest_NQR_line_MHz": 2.79}, "Er": {"Vzz_1e21_V_per_m2": null}, "Cu": {"Vzz_1e21_V_per_m2": 0.72, "asymmetry": 0.55, "Vzz_axis": "along a", "isotope": "63Cu", "quadrupole_coupling_size_MHz": 3.83, "highest_NQR_line_MHz": 2.01}, "Te1": {"Vzz_1e21_V_per_m2": -10.3, "asymmetry": 0.59}, "Te2": {"Vzz_1e21_V_per_m2": 11.6, "asymmetry": 0.09}}}, "structure": {"cell": {"a": 4.303, "b": 14.402, "c": 11.202}, "sites": [["Sr", "4c", 0, 0.2455, 0.25], ["Er", "4a", 0, 0, 0], ["Cu", "4c", 0, 0.5298, 0.25], ["Te", "4c", 0, 0.9218, 0.25], ["Te", "8f", 0, 0.3597, 0.5636]], "relaxed_in": "r²SCAN+rVV10", "starting_structure": "a calculated one, made by putting other elements into a structure from the Materials Project or the Crystallography Open Database and relaxing it with the learned potential PET-OMat"}, "ground_state": {"method": "r²SCAN+rVV10", "program": "our DFT code", "energy_above_hull_meV_per_atom": 0, "magnetic_order_without_4f_moments": "none"}, "notes_on_the_results": {"notes": ["In 10²¹ V/m², Vzz comes out as −1.81 (asymmetry 0.66) at Er. That isn't given as a value, since the 4f electrons are frozen as a round shell, which leaves out their own gradient.", "By Löwdin's projections, Cu's d orbitals hold 9.83 electrons, and dxy + dx²−y² − (dxz + dyz)/2 − dz² is −0.01, with z along the axis of Vzz. These counts move charge from anions to cations, so they compare only between sites with like neighbours, and to about 0.03 electron. A positive imbalance makes Vzz more positive, but uneven p orbitals, which aren't counted, often outweigh it.", "The remaining notes are on the crystal's structure and ground state.", "The ground state's band edges weren't searched for again with spin–orbit coupling, so its gap with that may be too wide."]}, "run_times": {"this_property": ["Our DFT code, r²SCAN+rVV10 single point with electric field gradients (12 atoms, 108 k-points): 63 s on 4 vCPUs (Intel Xeon).", "Our DFT code, r²SCAN+rVV10 single point (12 atoms, 108 k-points): 51 s on 4 vCPUs (Intel Xeon).", "Together these used 7.6 vCPU-minutes."]}}